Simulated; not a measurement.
{"formula": "C12H9F6N4P", "space_group": "P2_1", "property": "refractive index and optical absorption", "method": {"name": "r²SCAN+rVV10 by independent particles, moved to HSE06's gap, without excitons, local fields, phonons or spin–orbit coupling", "program": "dft", "known_error": "In our tests on three crystals of molecules or rare-gas atoms the refractive index was 6 to 9% too high, partly because their relaxed cells are denser than the measured ones."}, "notes": ["The onsets rest on HSE06's gap, which is too narrow in such crystals, and leave out excitons, which lower a real edge and so take back much of that error, or reverse it. In our two tests, that gap lay 0.3 and 0.4 eV above the measured edge of absorption.", "Coordinates of k are in the reciprocal axes of the conventional cell.", "The remaining notes are on the crystal's structure and ground state.", "In a crystal of molecules, the gap in r²SCAN+rVV10 was typically 35 to 45% narrower than by G₀W₀ in our tests."], "caution": "The crystal's structure or ground state is in some doubt; see the notes after the results.", "values": {"refractive_index_at_long_wavelengths": 1.65, "electronic_permittivity": 2.73, "refractive_index_at_589_nm": 1.69, "refractive_index_at_589_nm_by_polarisation": {"at 43° from a": 1.55, "along b": 1.72, "at 41° from c": 1.79}, "birefringence_at_long_wavelengths": 0.212, "birefringence_at_589_nm": 0.237, "abbe_number": 26, "onset_of_direct_absorption_at_1_per_μm_eV": 4.8, "onset_above_band_gap_eV": 0.0, "onset_of_direct_absorption_at_10_per_μm_eV": 4.86, "direct_absorption_at_589_nm_per_μm": 0, "efficiency_of_an_ideal_solar_cell_0.5_μm_thick_by_direct_absorption_percent": 0.0}, "structure": {"cell": {"a": 7.45, "b": 10.187, "c": 8.961, "beta": 92.28}, "sites": [["C", "2a", 0.0258, -0.0065, 0.1014], ["C", "2a", 0.051, 0.6069, 0.8251], ["C", "2a", 0.0817, 0.5594, 0.2881], ["C", "2a", 0.1349, 0.5464, 0.1459], ["C", "2a", 0.1242, 0.2696, 0.5541], ["C", "2a", 0.1556, 0, 0.8529], ["C", "2a", 0.2158, 0.0396, 0.5916], ["C", "2a", 0.2203, 0.1567, 0.51], ["C", "2a", 0.3251, 0.9348, 0.5578], ["C", "2a", 0.335, 0.1666, 0.3906], ["C", "2a", 0.4401, 0.9468, 0.4402], ["C", "2a", 0.4453, 0.0621, 0.357], ["H", "2a", 0.0467, 0.4056, 0.867], ["H", "2a", 0.1666, 0.9829, 0.1374], ["H", "2a", 0.155, 0.5843, 0.39], ["H", "2a", 0.2637, 0.5598, 0.0976], ["H", "2a", 0.2912, 0.9754, 0.8886], ["H", "2a", 0.3154, 0.8449, 0.6215], ["H", "2a", 0.3378, 0.2565, 0.3263], ["H", "2a", 0.5237, 0.8648, 0.4102], ["H", "2a", 0.4659, 0.5703, 0.7348], ["P", "2a", 0.4352, 0.2834, 0.9569], ["N", "2a", 0.0154, 0.0095, 0.9393], ["N", "2a", 0.1116, 0.6963, 0.7666], ["N", "2a", 0.0547, 0.3649, 0.5917], ["N", "2a", 0.1001, 0.0302, 0.7137], ["F", "2a", 0.2333, 0.2429, 0.0019], ["F", "2a", 0.364, 0.8253, 0.0869], ["F", "2a", 0.3556, 0.4167, 0.8838], ["F", "2a", 0.4892, 0.6489, 0.9711], ["F", "2a", 0.4068, 0.2101, 0.7977], ["F", "2a", 0.4657, 0.3572, 0.1163]], "relaxed_in": "r²SCAN+rVV10", "starting_structure": "a measured one from the Crystallography Open Database"}, "ground_state": {"method": "r²SCAN+rVV10", "program": "dft", "energy_above_hull_meV_per_atom": 252, "magnetic_order": "none"}, "notes_on_the_results": {"notes": ["Every transition is moved up by 0.79 eV, which makes the least direct gap 4.80 eV, as in HSE06. That is also its band gap.", "The transition across r²SCAN+rVV10's least direct gap, at the zone-boundary point k = (0.5, 0, 0), is allowed: its Kane energy 2|p|²/m is 1.05 eV, as a mean over polarisations.", "Some polarisation reaches 1 per μm at 4.80 eV, and at 4.91 eV all of them do, a spread of 0.11 eV. The first polarisation lies along b and the last at 24° from c, 90° apart.", "Up to 12 eV, the mean ε₂, smoothed by 0.1 eV, has 5 peaks, of which the lowest in energy and the most prominent are 3.6 at 5.1 eV, 2.7 at 6.1 eV, 1.3 at 7.2 eV and 2.3 at 9.1 eV.", "The remaining notes are on the crystal's structure and ground state.", "The crystal's relaxation moved far from the starting structure.", "Its volume ends 6% smaller than in the measured structure from which it began. The calculation leaves out thermal and zero-point expansion."]}, "run_times": {"this_property": ["HSE06 single point with band energies (64 atoms, 8 k-points, bands at 4 k-points): 28 s on 32 vCPUs (AMD EPYC).", "r²SCAN+rVV10 single point with independent-particle optics (64 atoms, 24 k-points, 12-point k-mesh for the optics, 284 bands, k·p interpolation between the k-points): 55 s on 16 vCPUs (AMD EPYC).", "r²SCAN+rVV10 single point with independent-particle optics (64 atoms, 24 k-points, 1 k-point for the optics, 99 empty bands): 50 s on 16 vCPUs (Intel Xeon).", "Together these used 43 vCPU-minutes."]}}